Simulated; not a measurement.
{"formula": "TlNiUS3", "space_group": "Cmcm", "property": "Bader charges", "method": {"name": "r²SCAN, with Bader's analysis of the density", "program": "our DFT code", "known_error": "In our tests on over 100 crystals, our DFT code's and VASP's mean charges of an element differed by 0.01 e in the median, and by about 0.3 e at most, in perchlorates, where our DFT code's match a calculation with all the electrons."}, "notes": ["A Bader charge is not an oxidation state: in a salt it's usually smaller, and in an alloy it also counts how the atoms share the space.", "Our own script averages the atoms' charges, and gives any maximum of the density on a bond between two like atoms of a non-metal or metalloid to those atoms.", "Electrons between the atoms, as in an electride, count as an atom's unless the density has a maximum there.", "The values leave out spin–orbit coupling.", "The remaining notes are on the crystal's structure and ground state.", "A partly filled 5f shell has several states in r²SCAN, and a calculation can end in one that is up to 0.1 eV per atom above the lowest, with another gap and another ranking of the magnetic orders.", "The ground state's moments on uranium are the spins alone, without the orbital moments that spin–orbit coupling brings. The real moments on uranium, and their order, may be quite different, or they may vanish.", "r²SCAN puts the filled 5f levels of uranium too high and the empty ones too low, which can close a gap, and then makes its magnetic order unreliable.", "Without a U, r²SCAN can turn an insulating sulfide or selenide with moments into a metal, as r²SCAN did GaV₄S₈ in our tests, though most such metals had no gap in HSE06 either.", "r²SCAN can give a metal moments that are too large, or that the real one lacks, and can choose the wrong order."], "caution": "The crystal's structure or ground state is in some doubt; see the notes after the results.", "structure": {"cell": {"a": 3.88, "b": 14.087, "c": 10.229}, "sites": [["Tl", "4c", 0, 0.2541, 0.25], ["Ni", "4c", 0, 0.5319, 0.25], ["U", "4a", 0, 0, 0], ["S", "4c", 0, 0.9458, 0.25], ["S", "8f", 0, 0.3773, 0.5673]], "relaxed_in": "r²SCAN", "starting_structure": "a calculated one from the Open Quantum Materials Database"}, "values": {"mean_charges_e": {"Tl": 0.67, "Ni": 0.4, "U": 2.02, "S": -1.03}, "mean_basin_volumes_Å3": {"Tl": 29.8, "Ni": 12.6, "U": 18.8, "S": 26.2}}, "ground_state": {"method": "r²SCAN", "program": "our DFT code", "energy_above_hull_meV_per_atom": 0, "magnetic_order": "ferrimagnetic", "kind_of_order_is_decided_in_this_method": false}, "notes_on_the_results": {"notes": ["The remaining notes are on the crystal's structure and ground state.", "The magnetic order is undecided, since the lowest states are too close to rank with confidence."]}, "run_times": {"this_property": ["Our DFT code, r²SCAN single point with Bader charges (12 atoms, 432 k-points, spin-polarised): 3.0 min on 16 vCPUs (Intel Xeon)."]}}